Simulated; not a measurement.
{"formula": "SrErNpO6", "space_group": "P-31c", "property": "refractive index and optical absorption", "method": {"name": "r²SCAN by independent particles, moved to HSE06's gap, without excitons, local fields, phonons or spin–orbit coupling", "program": "our DFT code", "known_error": "We have no test with 4f electrons held in the core, and in our tests on 54 other crystals with direct gaps over 1.2 eV, it missed the refractive index measured below the gap by 3% on average."}, "notes": ["The onsets share the error of HSE06's gap. In our three tests on gaps that end in an empty f level, HSE06 without spin–orbit coupling lay 0 to 1.1 eV above the measured optical gap.", "The remaining notes are on the crystal's structure and ground state.", "Er is calculated as trivalent, with its 4f electrons held in the core, so their moment and levels are left out. Its PAW file is pslibrary's, regenerated with an added f projector that was set by agreement with VASP.", "Where empty 5f levels set the gap, that in r²SCAN can be far narrower than a hybrid functional's, and we haven't tested it against measurement.", "With spin–orbit coupling a gap in r²SCAN is usually too narrow, so it needn't be nearer the real one than the gap without.", "The ground state's values with spin–orbit coupling are our DFT code's without it, plus the changes that VASP finds in r²SCAN, since our DFT code can't add it with our PAW files that hold 4f electrons in the core."], "caution": "Some of these results are doubtful; see the notes after them.", "structure": {"cell": {"a": 5.758, "c": 10.038}, "sites": [["Sr", "2b", 0, 0, 0], ["Er", "2c", "1/3", "2/3", 0.25], ["Np", "2d", "2/3", "1/3", 0.25], ["O", "12i", 0.0274, 0.3817, 0.643]], "relaxed_in": "r²SCAN", "starting_structure": "a calculated one from the Alexandria database"}, "values": {"refractive_index_at_long_wavelengths": 1.99, "electronic_permittivity": 3.95, "refractive_index_at_589_nm": 2.05, "refractive_index_at_589_nm_by_polarisation": {"across c": 2.11, "along c": 1.94}, "birefringence_at_long_wavelengths": 0.148, "birefringence_at_589_nm": 0.164, "abbe_number": 20, "onset_of_direct_absorption_at_1_per_μm_eV": 3.3, "onset_above_band_gap_eV": 0.08, "onset_of_direct_absorption_at_10_per_μm_eV": 4.23, "direct_absorption_at_589_nm_per_μm": 0, "efficiency_of_an_ideal_solar_cell_0.5_μm_thick_by_direct_absorption_percent": 2.0}, "ground_state": {"method": "r²SCAN", "program": "our DFT code", "energy_above_hull_meV_per_atom": 96, "magnetic_order_without_4f_moments": "none"}, "notes_on_the_results": {"notes": ["Every transition is moved up by 1.68 eV, which makes the least direct gap 3.22 eV, as in HSE06. That is also its band gap.", "The transition across r²SCAN's least direct gap, at Γ, is forbidden or nearly so: its Kane energy 2|p|²/m is under 0.01 eV. The first transition at that point whose mean Kane energy is 1 eV or more lies 1.50 eV higher.", "The polarisations' onsets lie close together: their spread, from where one reaches 1 per μm to where all do, is 0.02 eV.", "Up to 10 eV, the mean ε₂, smoothed by 0.1 eV, has 5 peaks, of which the lowest in energy and the most prominent are 0.32 at 3.4 eV, 4.2 at 4.8 eV, 6.4 at 7.5 eV and 5.4 at 8.8 eV.", "The shift exceeds the gap that it corrects, so the strength of the absorption near the edge is uncertain. With an empty 5f shell, the real absorption can begin far under HSE06's gap. UO₃'s begins about 1 eV under it (Wei et al., Chem. Sci. 16, 6744, 2025), and uranyl salts absorb from 2.5 eV (Skrodzki et al., Sci. Rep. 8, 11629, 2018), though our HSE06 gives UO₂F₂ a gap of 5.0 eV. If p, d or f levels of Np form a band edge, spin–orbit coupling mixes them, which can brighten a weak or forbidden transition, though not one that parity forbids. The 4f electrons of Er are held in the core, so every transition from or to them is missing, and the real crystal can absorb light below these onsets. r²SCAN misplaces the f levels of Np, so the transitions from or to them are unreliable.", "Spin–orbit coupling, which is left out, narrows the least direct gap by an estimated 0.34 eV, and may move the onsets by as much. A solar cell's efficiency could be far from this one.", "The remaining notes are on the crystal's structure and ground state.", "The ground state's band edges weren't searched for again with spin–orbit coupling, so its gap with that may be too wide."]}, "run_times": {"this_property": ["Our DFT code, HSE06 single point with band energies (18 atoms, 48 k-points, bands at 3 k-points): 1.7 min on 16 vCPUs (Intel Xeon).", "Our DFT code, r²SCAN single point with independent-particle optics, 2 runs (18 atoms, 75 k-points): 31 s (1 k-point for the optics, 71 empty bands) and 11 min (104 empty bands, k·p interpolation between the k-points) on 4 vCPUs (Intel Xeon).", "Together these used 74 vCPU-minutes."]}}